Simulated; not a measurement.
{"formula": "SrLa2Ir", "space_group": "R3m", "property": "Mössbauer parameters", "of": {"nucleus": "193Ir"}, "method": {"name": "r²SCAN", "program": "our DFT code", "known_error": "In our tests its isomer shifts missed 7 measured ones by 0.12 mm/s on average, of a range of 2.5, but none was in an alloy."}, "notes": ["The parameters are for atoms at rest. They are calculated with harder PAW data than usual. Velocities are for the γ ray of 73 keV. The splitting has the sign of eQVzz, for the ground level's tabulated quadrupole moment Q of +751 mb (Stone, IAEA, INDC(NDS)-0833, 2021).", "The hyperfine field rests on the calculated magnetic order, leaves out its orbital and dipolar parts, which can be as large, and isn't given as a value. It has hardly been tested at this nucleus, and may be several times off.", "The isomer shift is against Ir metal, from the density at the nucleus by a straight line that is fitted to the measured shifts of 7 sites. So few sites make the known error itself unsure, and five of them are complex ions, which we calculated in salts of our own choice. We have compared this nucleus's splitting with measurement in only one oxide, where they agreed.", "Spin–orbit coupling is left out, which can move the gradients at and beside Ir. In our tests it moved some heavy elements' by next to nothing, and Bi's in Bi₂Se₃ by over half.", "The gradients are those of the magnetic state, whose order, uneven filling of the orbitals or slight distortion can give a site a gradient or an asymmetry that the structure's symmetry forbids.", "In our repeats, our DFT code's and VASP's largest splittings of this nucleus differed by over a quarter in 8 of 34 crystals."], "caution": "The crystal's structure or ground state is in some doubt; see the notes after the results.", "values": {"sites": {"Ir": {"isomer_shift_mm_per_s": 3.74, "contact_hyperfine_field_T": null}}}, "structure": {"cell": {"a": 4.261, "c": 30.544}, "sites": [["Sr", "3a", 0, 0, 0], ["La", "3a", 0, 0, 0.2173], ["La", "3a", 0, 0, 0.4533], ["Ir", "3a", 0, 0, 0.8357]], "relaxed_in": "r²SCAN", "starting_structure": "a calculated one from the Alexandria database"}, "ground_state": {"method": "r²SCAN", "program": "our DFT code", "energy_above_hull_meV_per_atom": 2, "magnetic_order": "ferromagnetic", "kind_of_order_is_decided_in_this_method": false}, "notes_on_the_results": {"notes": ["At Ir the calculation gives a contact hyperfine field of +19.3 T, counted as positive along the crystal's net spin moment.", "By Löwdin's projections, Ir's d orbitals hold 8.12 electrons, and dxy + dx²−y² − (dxz + dyz)/2 − dz² is −0.02, with z along the axis of Vzz. These counts move charge from anions to cations, so they compare only between sites with like neighbours, and to about 0.03 electron. A positive imbalance makes Vzz more positive, but uneven p orbitals, which aren't counted, often outweigh it.", "The remaining notes are on the crystal's structure and ground state.", "The magnetic order is undecided, since a rougher run with opposed spins, which are slight within the atomic spheres, ended near or below parallel spins and wasn't followed up. DFT often gives a metal weak moments that the real one lacks, so this one's may not be real."]}, "run_times": {"this_property": ["Our DFT code, r²SCAN single point with electric field gradients, 2 runs (4 atoms, spin-polarised, 800 eV cutoff): 5.3 min (2,646 k-points) and 26 min (8,000 k-points) on 16 vCPUs (AMD EPYC).", "Our DFT code, r²SCAN single point (4 atoms, 1,728 k-points, spin-polarised): 88 s on 16 vCPUs (AMD EPYC).", "Together these used 8.8 vCPU-hours."]}}